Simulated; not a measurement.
{"series": "Ions by the loss of H from CHₙI, in the gas", "what_changes": "the number of H ligands, n", "about": "These values are gathered from the members' own records, and the series may have further members that aren't given here. A pair of members is compared in the methods that have both. The methods disagree on it if two put it in opposite orders, each by more than any stated margin, and it's otherwise too close to tell if one is within that margin. Signs are counted likewise. A percentage is null where the mean size is within the margin. Agreement between methods doesn't show that they're right.", "quantities": [{"quantity": "the threshold at 0 K of dissociative attachment, with the electron on what is lost, in eV", "methods_and_checks": ["A threshold is the least energy that an electron has to bring for the parts at rest, with no barrier or resonance calculated, and a negative one means that the step gives out energy. Single points in PySCF, in a triple-zeta basis with diffuse functions (quadruple zeta for CCSD(T)), on ωB97X-D3(BJ) structures, with a shared spin–orbit shift and, unless the value is vertical, zero-point energy. A member may never have been made. Each ion has the lowest form that any start reached. Other isomers weren't searched for, and may lie lower. Thresholds of attachment aren't checked against measurements."], "members": [{"member": "e⁻ + CHI → CI + H⁻", "note": "The methods disagree on the spin of CHI: the triplet is lower in PBE0-D3(BJ) and r²SCAN-D4, by up to 0.25 eV. The relaxed CHI is taken as the singlet in every method. In the reference determinant of CCSD(T), CHI is a mixture of spins (⟨S²⟩ is 0.48, against 0.00 for a pure singlet), which makes CCSD(T) less sure.", "ωB97M-V": 2.75, "PBE0-D3(BJ)": 2.76, "r²SCAN-D4": 2.61, "B2GP-PLYP-D3(BJ)": 2.87, "CCSD(T)": 2.69}, {"member": "e⁻ + CH2I → CHI + H⁻", "note": "The methods disagree on the spin of CHI: the triplet is lower in PBE0-D3(BJ) and r²SCAN-D4, by up to 0.25 eV. The relaxed CHI is taken as the singlet in every method. In the reference determinant of CCSD(T), CHI is a mixture of spins (⟨S²⟩ is 0.48, against 0.00 for a pure singlet), which makes CCSD(T) less sure.", "ωB97M-V": 3.65, "PBE0-D3(BJ)": 3.97, "r²SCAN-D4": 3.95, "B2GP-PLYP-D3(BJ)": 3.94, "CCSD(T)": 3.67}, {"member": "e⁻ + CH3I → CH2I + H⁻", "ωB97M-V": 3.53, "PBE0-D3(BJ)": 3.56, "r²SCAN-D4": 3.39, "B2GP-PLYP-D3(BJ)": 3.7, "CCSD(T)": 3.55}], "agreement": {"margin": 0.05, "all methods": {"on_each_member's_sign": {"agree": 3, "disagree": 0}, "on_each_pair's_order": {"agree": 3, "disagree": 0}}, "PBE0-D3(BJ) against ωB97M-V": {"on_each_member's_sign": {"agree": 3, "disagree": 0}, "on_each_pair's_order": {"agree": 3, "disagree": 0}, "mean_difference": 0.12, "mean_absolute_difference_as_percent_of_the_mean_size": 3.6, "mean_absolute_difference_in_changes_between_members_as_percent_of_their_mean_size": 34.4}, "r²SCAN-D4 against ωB97M-V": {"on_each_member's_sign": {"agree": 3, "disagree": 0}, "on_each_pair's_order": {"agree": 3, "disagree": 0}, "mean_difference": 0.00667, "mean_absolute_difference_as_percent_of_the_mean_size": 5.8, "mean_absolute_difference_in_changes_between_members_as_percent_of_their_mean_size": 48.9}, "B2GP-PLYP-D3(BJ) against ωB97M-V": {"on_each_member's_sign": {"agree": 3, "disagree": 0}, "on_each_pair's_order": {"agree": 3, "disagree": 0}, "mean_difference": 0.193, "mean_absolute_difference_as_percent_of_the_mean_size": 5.8, "mean_absolute_difference_in_changes_between_members_as_percent_of_their_mean_size": 18.9}, "CCSD(T) against ωB97M-V": {"on_each_member's_sign": {"agree": 3, "disagree": 0}, "on_each_pair's_order": {"agree": 3, "disagree": 0}, "mean_difference": -0.00667, "mean_absolute_difference_as_percent_of_the_mean_size": 1.0, "mean_absolute_difference_in_changes_between_members_as_percent_of_their_mean_size": 8.9}}}, {"quantity": "the threshold at 0 K of dissociative ionisation, in eV", "methods_and_checks": ["A threshold is the least energy that an electron has to bring for the parts at rest, with no barrier or resonance calculated, and a negative one means that the step gives out energy. Single points in PySCF, in a triple-zeta basis with diffuse functions (quadruple zeta for CCSD(T)), on ωB97X-D3(BJ) structures, with a shared spin–orbit shift and, unless the value is vertical, zero-point energy. A member may never have been made. Each ion has the lowest form that any start reached. Other isomers weren't searched for, and may lie lower. The check that follows covers only the members that are marked as within it. On 16 measured thresholds of dissociative ionisation (of halomethanes, three hydrides and three carbonyls), ωB97M-V is off by a mean of 0.25 eV (2.1%), which passes the limit of 3% that was set beforehand, as do its trends."], "members": [{"member": "e⁻ + CHI → CI⁺ + H + 2 e⁻", "note": "It's within the check. The methods disagree on the spin of CHI: the triplet is lower in PBE0-D3(BJ) and r²SCAN-D4, by up to 0.25 eV. The relaxed CHI is taken as the singlet in every method. In the reference determinant of CCSD(T), CHI is a mixture of spins (⟨S²⟩ is 0.48, against 0.00 for a pure singlet), which makes CCSD(T) less sure.", "ωB97M-V": 12.07, "PBE0-D3(BJ)": 12.07, "r²SCAN-D4": 12.01, "B2GP-PLYP-D3(BJ)": 11.84, "CCSD(T)": 11.79}, {"member": "e⁻ + CH2I → CHI⁺ + H + 2 e⁻", "ωB97M-V": 13.05, "PBE0-D3(BJ)": 13.02, "r²SCAN-D4": 13.02, "B2GP-PLYP-D3(BJ)": 12.9, "CCSD(T)": 12.91}, {"member": "e⁻ + CH3I → CH2I⁺ + H + 2 e⁻", "note": "It's within the check.", "ωB97M-V": 12.65, "PBE0-D3(BJ)": 12.61, "r²SCAN-D4": 12.6, "B2GP-PLYP-D3(BJ)": 12.51, "CCSD(T)": 12.53}], "agreement": {"margin": 0.05, "all methods": {"on_each_member's_sign": {"agree": 3, "disagree": 0}, "on_each_pair's_order": {"agree": 3, "disagree": 0}}, "PBE0-D3(BJ) against ωB97M-V": {"on_each_member's_sign": {"agree": 3, "disagree": 0}, "on_each_pair's_order": {"agree": 3, "disagree": 0}, "mean_difference": -0.0233, "mean_absolute_difference_as_percent_of_the_mean_size": 0.2, "mean_absolute_difference_in_changes_between_members_as_percent_of_their_mean_size": 4.1}, "r²SCAN-D4 against ωB97M-V": {"on_each_member's_sign": {"agree": 3, "disagree": 0}, "on_each_pair's_order": {"agree": 3, "disagree": 0}, "mean_difference": -0.0467, "mean_absolute_difference_as_percent_of_the_mean_size": 0.4, "mean_absolute_difference_in_changes_between_members_as_percent_of_their_mean_size": 3.1}, "B2GP-PLYP-D3(BJ) against ωB97M-V": {"on_each_member's_sign": {"agree": 3, "disagree": 0}, "on_each_pair's_order": {"agree": 3, "disagree": 0}, "mean_difference": -0.173, "mean_absolute_difference_as_percent_of_the_mean_size": 1.4, "mean_absolute_difference_in_changes_between_members_as_percent_of_their_mean_size": 9.2}, "CCSD(T) against ωB97M-V": {"on_each_member's_sign": {"agree": 3, "disagree": 0}, "on_each_pair's_order": {"agree": 3, "disagree": 0}, "mean_difference": -0.18, "mean_absolute_difference_as_percent_of_the_mean_size": 1.4, "mean_absolute_difference_in_changes_between_members_as_percent_of_their_mean_size": 16.3}}}, {"quantity": "the threshold at 0 K of dissociative attachment, with the electron on what remains, in eV", "methods_and_checks": ["A threshold is the least energy that an electron has to bring for the parts at rest, with no barrier or resonance calculated, and a negative one means that the step gives out energy. Single points in PySCF, in a triple-zeta basis with diffuse functions (quadruple zeta for CCSD(T)), on ωB97X-D3(BJ) structures, with a shared spin–orbit shift and, unless the value is vertical, zero-point energy. A member may never have been made. Each ion has the lowest form that any start reached. Other isomers weren't searched for, and may lie lower. Thresholds of attachment aren't checked against measurements."], "members": [{"member": "e⁻ + CHI → CI⁻ + H", "note": "The methods disagree on the spin of CHI: the triplet is lower in PBE0-D3(BJ) and r²SCAN-D4, by up to 0.25 eV. The relaxed CHI is taken as the singlet in every method. In the reference determinant of CCSD(T), CHI is a mixture of spins (⟨S²⟩ is 0.48, against 0.00 for a pure singlet), which makes CCSD(T) less sure.", "ωB97M-V": 1.76, "PBE0-D3(BJ)": 1.54, "r²SCAN-D4": 1.42, "B2GP-PLYP-D3(BJ)": 1.66, "CCSD(T)": 1.72}, {"member": "e⁻ + CH2I → CHI⁻ + H", "ωB97M-V": 2.72, "PBE0-D3(BJ)": 2.71, "r²SCAN-D4": 2.69, "B2GP-PLYP-D3(BJ)": 2.73, "CCSD(T)": 2.68}, {"member": "e⁻ + CH3I → CH2I⁻ + H", "ωB97M-V": 3.17, "PBE0-D3(BJ)": 3.17, "r²SCAN-D4": 3.13, "B2GP-PLYP-D3(BJ)": 3.19, "CCSD(T)": 3.15}], "agreement": {"margin": 0.05, "all methods": {"on_each_member's_sign": {"agree": 3, "disagree": 0}, "on_each_pair's_order": {"agree": 3, "disagree": 0}}, "PBE0-D3(BJ) against ωB97M-V": {"on_each_member's_sign": {"agree": 3, "disagree": 0}, "on_each_pair's_order": {"agree": 3, "disagree": 0}, "mean_difference": -0.0767, "mean_absolute_difference_as_percent_of_the_mean_size": 3.0, "mean_absolute_difference_in_changes_between_members_as_percent_of_their_mean_size": 15.6}, "r²SCAN-D4 against ωB97M-V": {"on_each_member's_sign": {"agree": 3, "disagree": 0}, "on_each_pair's_order": {"agree": 3, "disagree": 0}, "mean_difference": -0.137, "mean_absolute_difference_as_percent_of_the_mean_size": 5.4, "mean_absolute_difference_in_changes_between_members_as_percent_of_their_mean_size": 22.0}, "B2GP-PLYP-D3(BJ) against ωB97M-V": {"on_each_member's_sign": {"agree": 3, "disagree": 0}, "on_each_pair's_order": {"agree": 3, "disagree": 0}, "mean_difference": -0.0233, "mean_absolute_difference_as_percent_of_the_mean_size": 1.7, "mean_absolute_difference_in_changes_between_members_as_percent_of_their_mean_size": 8.5}, "CCSD(T) against ωB97M-V": {"on_each_member's_sign": {"agree": 3, "disagree": 0}, "on_each_pair's_order": {"agree": 3, "disagree": 0}, "mean_difference": -0.0333, "mean_absolute_difference_as_percent_of_the_mean_size": 1.3, "mean_absolute_difference_in_changes_between_members_as_percent_of_their_mean_size": 1.4}}}]}